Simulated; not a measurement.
{"material": "Pm-3m CoGa(110) on R-3c LaCuO₃(10-14)", "family": "joints between two conductors", "design": {"substrate": "LaCuO3", "film": "CoGa", "fit": 1}, "method": "One abrupt interface between two stoichiometric slabs in vacuum, at 0 K, with the film strained to the substrate. Each crystal was relaxed beforehand in r²SCAN+rVV10 in VASP. The learned potential PET-MAD ranked its faces and endings, and with D3 chose the arrangement, and but for a ferromagnet set the film's thinning and inner displacements and each slab's far face, which DFT holds as they are. r²SCAN+rVV10 in our DFT code (PAW, 480 eV, dipole correction) relaxed up to 6 Å on each side of the interface, and the same atoms of each slab alone, for up to three pairs of endings. The values are those of the pair with the highest work of separation less what its two cuts cost in the potential.", "check_against_measurements": {"summary": "The works were compared with published values for 30 pairs. The 6 pairs of solid elements, whose values rest on estimated surface energies, were 0.27 J/m² off (root mean square), but the 24 of a metal on a carbide, nitride or boride, mostly measured as liquid drops and then raised by 28% (the median by which the solid metals' calculated surface energies exceed their liquids' measured surface tensions), were 1.3 J/m² too high on average, and their differences hardly beat predicting none (1.15 against 1.26 J/m²). The work functions of 41 faces, nearly all of elements, were 0.31 eV off, and 0.11 eV too low on average. Works between other compounds, and the distance, are unchecked. About a fifth of the library was added after this comparison: most of its magnets, ordered alloys and semimetals, every crystal of over 24 atoms, and those with Pr, Nd or a noble gas.", "properties": {"work of separation": {"bar": "missed, with an error in a change of 1.18 J/m², against a bar of 0.45 and 1.44 for predicting no change", "least_change_taken_as_resolved": "1.45 J/m²"}, "contact potential": {"bar": "missed, with an error in a change of 0.41 eV, against a bar of 0.30 and 0.82 for predicting no change", "least_change_taken_as_resolved": "0.45 eV"}}}, "warnings": ["Nothing tests whether the two crystals would react, or whether this interface could be grown. Other faces, endings or oxygen contents can give very different values."], "caution": "Some of these results are doubtful; see the notes after them.", "substrate": {"formula": "LaCuO3", "space_group": "R-3c", "lattice_lengths_A": [5.47, 5.47, 13.144], "face": "(10-14)", "cells_in_the_ending": 1, "outer_planes_before_relaxing": "O₂, La₂Cu₂O₂ at 1.2 Å, O₄ at 2.6 Å", "bare_work_function_eV": 5.95}, "film": {"formula": "CoGa", "space_group": "Pm-3m", "lattice_lengths_A": [2.836, 2.836, 2.836], "face": "(110)", "cells_in_the_ending": 1, "outer_planes_before_relaxing": "CoGa, CoGa at 2.0 Å", "bare_work_function_eV": 4.93}, "fit": "4 cells of CoGa(110) on 1 of LaCuO₃(10-14), with [001] along [1-210], in 42.0 Å² and 98 atoms; the film is strained by −3.6% and −4.2% in the plane and +2.9% along its normal", "values": {"work_of_separation_J_per_m2": 2.18, "shortest_distance_across_A": 1.87, "contact_potential_eV": -1.01}, "standard_errors": {"work_of_separation_J_per_m2": 0.02, "contact_potential_eV": 0.01, "shortest_distance_across_A": 0.05}, "definitions": {"work_of_separation_J_per_m2": "The energy to part the interface into two relaxed slabs, with the film still strained.", "shortest_distance_across_A": "The shortest distance between an atom of the substrate and one of the film.", "contact_potential_eV": "The film's work function less the substrate's, on the bare faces that join.", "standard_errors": "Rough allowances for tied endings, a field in a slab or charge in r²SCAN's bands. They aren't statistical, and leave out the method's own error."}, "search": ["the learned potential PET-MAD, with D3's dispersion, relaxed 32 placings of 2 pairs of endings, and has a work of separation of 2.40 J/m² for this one", "LaCuO₃ ends, before relaxing and in one cell of its face, in O₂, La₂Cu₂O₂ at 1.2 Å, O₄ at 2.6 Å", "CoGa ends, before relaxing and in one cell of its face, in CoGa, CoGa at 2.0 Å"], "other_endings": ["in the same DFT with LaCuO₃ ending in O₂, La₂Cu₂O₂ at 1.5 Å, O₄ at 2.8 Å, which ranks 0.09 J/m² behind: contact potential −1.03 eV and work of separation 2.22 J/m²", "another pair of endings ties with the first, in this ranking or in the potential's alone, so its values could have come first"], "bonding": "shortest distance across 1.87 Å (Co–O, the film's atom first); contacts within 1.17 times their covalent radii and 0.7 Å of both atoms' shortest: Co–O 7.1 per nm² at 1.87–1.96 Å, Ga–O 7.1 per nm² at 1.96–2.02 Å, Ga–La 2.4 per nm² at 3.26 Å", "structure": {"cell_A": [[5.47, 0.0, 0.0], [0.0, 7.687, 0.0], [0.0, 0.0, 38.4]], "symbols": "O O La La Cu Cu O O O O O O La La Cu Cu O O O O O O La La Cu Cu O O O O O O La La Cu Cu O O O O O O La La Cu Cu O O O O Co Ga Co Ga Co Ga Co Ga Co Ga Co Ga Co Ga Co Ga Co Ga Co Ga Co Ga Co Ga Co Ga Co Ga Co Ga Co Ga Co Ga Co Ga Co Ga Co Ga Co Ga Co Ga Co Ga Co Ga", "substrate_atoms": 50, "positions_from_the_learned_potential_A": [[1.74, 3.69, 6.58], [3.73, 7.53, 6.58], [2.7, 1.69, 7.6], [2.77, 5.53, 7.6], [5.33, 7.47, 7.53], [0.14, 3.62, 7.53], [0.21, 1.7, 7.6], [5.26, 5.55, 7.61], [4.04, 3.49, 8.6], [1.43, 7.34, 8.6], [4.2, 7.68, 9.19], [1.27, 3.83, 9.19], [0.0, 5.63, 10.25], [5.47, 1.78, 10.25], [2.75, 3.7, 10.28], [2.72, 7.54, 10.28], [2.98, 5.62, 10.26], [2.49, 1.78, 10.26], [1.24, 7.38, 11.46], [4.24, 3.54, 11.46], [1.5, 3.9, 11.76], [3.97, 0.06, 11.76], [2.73, 1.82, 12.98], [2.73, 5.67, 12.98], [0.0, 7.59, 12.98], [0.0, 3.75, 12.98], [0.26, 1.82, 12.98], [5.21, 5.67, 12.98], [4.02, 3.56, 14.27], [1.49, 7.43, 14.16], [4.25, 0.13, 14.54], [1.27, 3.92, 14.48], [0.02, 5.71, 15.56], [5.47, 1.91, 15.62], [2.74, 3.78, 15.72], [2.74, 7.63, 15.68], [3.01, 5.72, 15.67], [2.49, 1.84, 15.76], [1.24, 7.43, 16.85], [4.17, 3.66, 17.08], [1.45, 3.93, 17.24], [4.01, 0.08, 17.4], [2.72, 1.97, 18.21], [2.74, 5.8, 18.13], [0.06, 7.6, 18.53], [0.01, 3.78, 18.65], [0.15, 1.9, 18.72], [5.31, 5.65, 18.9], [2.91, 4.12, 19.98], [1.75, 7.62, 19.47], [4.33, 1.71, 31.44], [0.23, 3.63, 31.82], [4.33, 3.63, 29.47], [0.23, 1.7, 29.52], [4.33, 1.71, 27.45], [0.23, 3.63, 27.47], [4.34, 3.63, 25.42], [0.23, 1.71, 25.42], [4.34, 1.7, 23.44], [0.22, 3.61, 23.25], [4.23, 3.52, 21.28], [0.19, 1.68, 20.66], [4.33, 5.55, 31.44], [0.23, 7.47, 31.82], [4.33, 7.47, 29.47], [0.23, 5.55, 29.52], [4.33, 5.55, 27.45], [0.23, 7.47, 27.47], [4.33, 7.47, 25.43], [0.23, 5.54, 25.41], [4.34, 5.52, 23.4], [0.24, 7.46, 23.36], [4.42, 7.44, 21.44], [0.17, 5.47, 20.81], [1.6, 1.71, 31.44], [2.96, 3.63, 31.82], [1.6, 3.63, 29.47], [2.96, 1.7, 29.52], [1.6, 1.71, 27.45], [2.96, 3.63, 27.47], [1.59, 3.63, 25.41], [2.96, 1.71, 25.41], [1.58, 1.7, 23.42], [2.95, 3.61, 23.35], [1.63, 3.51, 21.28], [2.97, 1.56, 21.42], [1.6, 5.55, 31.44], [2.96, 7.47, 31.82], [1.6, 7.47, 29.47], [2.96, 5.55, 29.52], [1.6, 5.55, 27.45], [2.96, 7.47, 27.47], [1.6, 7.47, 25.44], [2.96, 5.54, 25.41], [1.58, 5.54, 23.39], [2.96, 7.46, 23.38], [1.55, 7.4, 21.3], [2.98, 5.59, 21.38]], "relaxed_positions_A": [[1.74, 3.69, 6.58], [3.73, 7.53, 6.58], [2.7, 1.69, 7.6], [2.77, 5.53, 7.6], [5.33, 7.47, 7.53], [0.14, 3.62, 7.53], [0.21, 1.7, 7.6], [5.26, 5.55, 7.61], [4.04, 3.49, 8.6], [1.43, 7.34, 8.6], [4.2, 7.68, 9.19], [1.27, 3.83, 9.19], [0.0, 5.63, 10.25], [5.47, 1.78, 10.25], [2.75, 3.7, 10.28], [2.72, 7.54, 10.28], [2.98, 5.62, 10.26], [2.49, 1.78, 10.26], [1.24, 7.38, 11.46], [4.24, 3.54, 11.46], [1.5, 3.9, 11.76], [3.97, 0.06, 11.76], [2.73, 1.82, 12.98], [2.73, 5.67, 12.98], [0.0, 7.59, 12.98], [0.0, 3.75, 12.98], [0.26, 1.82, 12.98], [5.21, 5.67, 12.98], [4.02, 3.57, 14.27], [1.49, 7.44, 14.16], [4.26, 0.12, 14.54], [1.26, 3.91, 14.47], [0.02, 5.72, 15.56], [5.47, 1.91, 15.64], [2.74, 3.78, 15.72], [2.74, 7.62, 15.69], [2.99, 5.72, 15.66], [2.51, 1.84, 15.77], [1.23, 7.45, 16.85], [4.16, 3.67, 17.08], [1.44, 3.91, 17.23], [4.02, 0.06, 17.41], [2.72, 1.95, 18.21], [2.75, 5.78, 18.12], [0.06, 7.59, 18.56], [-0.01, 3.77, 18.69], [0.13, 1.89, 18.72], [5.34, 5.64, 18.92], [2.9, 4.15, 19.99], [1.77, 7.59, 19.45], [4.32, 1.73, 31.49], [0.22, 3.65, 31.87], [4.32, 3.65, 29.52], [0.22, 1.72, 29.57], [4.32, 1.73, 27.5], [0.22, 3.65, 27.52], [4.33, 3.65, 25.45], [0.22, 1.73, 25.46], [4.34, 1.73, 23.47], [0.21, 3.64, 23.28], [4.21, 3.54, 21.32], [0.17, 1.73, 20.68], [4.32, 5.57, 31.49], [0.22, 7.49, 31.87], [4.32, 7.49, 29.52], [0.22, 5.57, 29.57], [4.32, 5.57, 27.5], [0.22, 7.49, 27.52], [4.32, 7.49, 25.46], [0.22, 5.56, 25.44], [4.33, 5.56, 23.41], [0.23, 7.49, 23.38], [4.4, 7.47, 21.46], [0.16, 5.49, 20.85], [1.58, 1.73, 31.49], [2.95, 3.65, 31.87], [1.58, 3.65, 29.52], [2.95, 1.72, 29.57], [1.58, 1.73, 27.5], [2.95, 3.65, 27.52], [1.58, 3.65, 25.45], [2.95, 1.73, 25.45], [1.56, 1.72, 23.45], [2.94, 3.64, 23.4], [1.62, 3.53, 21.34], [2.95, 1.59, 21.44], [1.58, 5.57, 31.49], [2.95, 7.49, 31.87], [1.58, 7.49, 29.52], [2.95, 5.57, 29.57], [1.58, 5.57, 27.5], [2.95, 7.49, 27.52], [1.59, 7.49, 25.46], [2.95, 5.56, 25.44], [1.57, 5.57, 23.41], [2.95, 7.49, 23.4], [1.54, 7.45, 21.3], [2.95, 5.62, 21.38]], "largest_force_eV_per_A": 0.014}, "notes_on_the_results": {"known_limit": "The crystals have begun to react or mix, which the values include, where atoms have lost at least half of their shortest bonds to their own crystal and are bonded to the other: 1 O of LaCuO₃ (from Cu to Co). Where a line on other endings gives only their values, their warnings weren't printed. Such an ending may have a field, charge in its bands, next to no gap or rearranged atoms, as about half of those in a test of junctions did.", "warnings": ["The interface has rearranged, moving an atom of O in LaCuO₃ by 1.2 Å. The work includes that, and another search could end elsewhere."]}, "run_times": ["structure search with the learned potential PET-MAD and D3 (98 atoms): 214 s on 16 vCPUs (AMD EPYC).", "r²SCAN+rVV10 relaxation of a slab in our DFT code, 5 runs (48 to 98 atoms): 31 to 253 s each on 16 vCPUs (AMD EPYC, Intel Xeon).", "r²SCAN+rVV10 single point of a slab in our DFT code, 5 runs (48 to 98 atoms): 33 to 221 s each on 16 vCPUs (AMD EPYC, Intel Xeon)."]}